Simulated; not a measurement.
{"formula": "MnPd9In2", "space_group": "P4/mmm", "property": "orbital make-up of the electronic states", "method": {"name": "r²SCAN, with Löwdin's projections of the states", "program": "our DFT code", "known_error": "In our tests on 61 crystals, our DFT code and VASP agreed within 0.05 eV on a centre and 1 point on a share nine times in ten, but another choice of orbitals often changes a share by 10 to 60% of itself, and typically moves a centre by 0.1 eV, or by 0.3 for an early metal's d and 0.7 for a metal's p."}, "notes": ["Our DFT code projects the states on free atoms' orbitals, made orthogonal by Löwdin's method, and our own script averages over energy, so counts and shares are approximate.", "A shell's centre is the mean energy of the middle 80% of its filled states, over all its element's atoms, and its marks are the means around their 10% and 90% points. Its count includes its share of the bonds, so a formally empty shell has one too.", "Energies are from the Fermi level, and states are counted down to −12 eV, or −17 for In 5s and In 5p. A shell may have gaps between its marks, so its centre is a mean and needn't be a level. Weight in a distant band can pull a mark far out, and the centre too.", "Densities of states are of both spins, and are converged to about 5%, except beside narrow peaks and in dips. Those at the Fermi level are averaged over about 0.1 eV, so beside a steep edge they take in its tail.", "The rest of the states lies in shells that aren't named, such as most elements' outer s, or in no orbital, as between the atoms. Most metals' empty p shells aren't projected on, so their neighbours' counts and shares take in part of that weight.", "These states are calculated without spin–orbit coupling, which would split In 5p.", "The remaining notes are on the crystal's structure and ground state.", "r²SCAN can give a metal moments that are too large, or that the real one lacks, and can choose the wrong order."], "values": {"filled_shells": {"Mn 3d": {"electrons_per_atom": 5.4, "centre_eV": -2.93, "lower_mark_eV": -4.6, "upper_mark_eV": -1.1}, "Pd 4d": {"electrons_per_atom": 9.4, "centre_eV": -2.56, "lower_mark_eV": -4.4, "upper_mark_eV": -0.8}, "In 5s": {"electrons_per_atom": 1.1, "centre_eV": -6.01, "lower_mark_eV": -7.8, "upper_mark_eV": -0.7}, "In 5p": {"electrons_per_atom": 1.9, "centre_eV": -3.66, "lower_mark_eV": -5.7, "upper_mark_eV": -1.1}}, "states_at_the_fermi_level_per_eV_per_atom": 0.66, "mean_states_per_eV_per_atom_in_ranges_from_the_fermi_level": {"−1.5 to 0 eV": 1.36, "−0.3 to 0 eV": 0.95, "0 to 0.3 eV": 0.54, "0 to 1.5 eV": 0.28}, "shares_at_the_fermi_level_percent": {"Pd 4d": 77, "In 5s": 4, "In 5p": 4, "Mn 3d": 3, "the rest": 13}, "states_at_the_fermi_level_per_eV_per_atom_of_its_element": {"Mn 3d": 0.2, "Pd 4d": 0.68, "In 5s": 0.15, "In 5p": 0.14}}, "structure": {"cell": {"a": 3.978, "c": 11.819}, "sites": [["Mn", "1a", 0, 0, 0], ["Pd", "1c", 0.5, 0.5, 0], ["Pd", "2e", 0, 0.5, 0.5], ["Pd", "2h", 0.5, 0.5, 0.3291], ["Pd", "4i", 0, 0.5, 0.1602], ["In", "2g", 0, 0, 0.3308]], "relaxed_in": "r²SCAN", "starting_structure": "a calculated one from the Alexandria database"}, "ground_state": {"method": "r²SCAN", "program": "our DFT code", "energy_above_hull_meV_per_atom": 22, "magnetic_order": "antiferromagnetic"}, "notes_on_the_results": {"notes": ["Within 1.5 eV of the Fermi level the density of states, per eV and atom and averaged over about 0.1 eV, is highest (2.38) at the lower end of that range. Within 1.5 eV of the Fermi level it is lowest (0.17) at +0.85 eV."]}, "run_times": {"this_property": ["Our DFT code, r²SCAN single point with density of states (24 atoms, 243 k-points, 867-point k-mesh for the density of states, spin-polarised): 90 s on 16 vCPUs (AMD EPYC)."]}}